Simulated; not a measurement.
{"fragment": "CH3CHOH", "formula": "C2H5O", "covered_by": "I*, 6 in the cell, or 5.3 a nm²", "face": "Mo(110)", "about": "Part of a network of reactions for the thermal atomic layer deposition of Mo on itself. The slab was cut from the crystal at rev-vdW-DF2's lattice (a = 3.149 Å), and is 6.7 Å thick, with its lowest 50% of atoms held. In rev-vdW-DF2's tests of this slab with Cl, CO and an adatom, a finer k-mesh than the energies' moved an energy of adsorption by up to 0.03 eV (1.5%), a wider cell (where the site was the same) by 0.02 eV (0.8%), and more held layers by 0.02 eV (0.9%), where the percentages are of those energies' mean size. ", "method": "Plane-wave PAW DFT in our DFT code. rev-vdW-DF2 made the structures and vibrations, from starts that learned potentials proposed, and r²SCAN+rVV10, optB88-vdW and RPBE are single points on those structures. optB88-vdW is close kin to rev-vdW-DF2, so their agreement shows little. RPBE has no dispersion, so it binds large fragments too weakly, to the slab and to each other. A star marks what is adsorbed. Energies are electronic, with no zero-point energy unless they say so. PET-MAD ran with D3 dispersion. The slab is Mo64, with its lowest 32 atoms held, in a cell of 1.12 nm² by 25 Å, with a dipole correction. Its k-mesh is 2×2 shifted for structures and 3×3 for energies, which are extrapolated from a Gaussian smearing of 0.2 eV. Each energy had a search for lower electronic states. rev-vdW-DF2's also tested for a magnet, and the other methods have spin only where it found one. In a bond or a structure the slab's atoms are marked (s) and the layer's (l), and z is from the slab's highest atom under the layer alone. Atoms count as bonded within 1.22 times the sum of their covalent radii plus 0.1 Å, and hollows of different stacking aren't told apart. Wavenumbers are with the slab held still, so by the reduced mass the stretch of a bond to one of its atoms is too low, by up to about half where that atom is much the lighter. The layer is held still too, so the stretch of a heavy atom's bond to one of its light atoms can be several times too low. The layer's copies are spectators, and whatever the equation names is added to them. Every structure has that same count, which stay whole on the slab but are arranged anew, and its energy is taken against the layer alone, as its own search arranged it, which needn't be the lowest way. What is added can squeeze the spectators into the rest of a small cell, which can cost more than on a wide face at this coverage. Only a metal atom that is added, bare or in a complex, may bond to spectators, and not if one of its ligands is their like. Any other bond to one counts as another species, and so as another step. Whether such a layer would form, or last at a process's temperature, isn't tested here.", "the_layer_alone_in_rev-vdW-DF2": {"copies_by_their_bonds": {"I to 3 Mo": 6}}, "known_errors": ["Against 9 binding energies of H, O and small molecules on Ru, Rh and Ir, derived from measurements, the mean absolute error was 0.33 eV (29% of the mean size) in rev-vdW-DF2, 0.49 (43%) in r²SCAN+rVV10, 0.33 (29%) in optB88-vdW and 0.29 (25%) in RPBE. In rev-vdW-DF2, all of them were too strong. RPBE's error is mostly that of NH₃ and two alkanes, which it binds too weakly or not at all. In rev-vdW-DF2, 7 differences between them of over 0.2 eV (0.61 on average) were 25% off, and 100% had the right sign. So rev-vdW-DF2 missed our pass mark (0.2 eV and 25%, with differences under 50% off and 85% right in sign). Trends between faces are barely tested. No measured case had a halogen, a precursor or a large ligand, or was on Mo or a compound.", "That check is of clean faces. Among spectators only two values were checked, water's binding among O on Ru and CO's barrier to burning among O on Rh (with 0.44 of a layer, against the measured 0.5), and the mean absolute error was 0.18 eV (20% of the mean size) in rev-vdW-DF2, 0.33 (37%) in r²SCAN+rVV10, 0.18 (21%) in optB88-vdW and 0.27 (30%) in RPBE. These are too few for a pass.", "A lower arrangement may exist. A fragment that is no step's reactant has seldom had such a start.", "Of 161 random states and tops on covered faces, a search twice as long from another seed found one lower by over 0.1 eV for 29 (18%), by 1.12 eV at most, and only a higher one for 25. It found one for 1 of the 2 that had none.", "In 14 random cases with no spin in the narrower cells, VASP's r²SCAN+rVV10 gave the saddles' heights over their two ends within 0.008 eV of this program's on average (1.0% of their mean size), and 0.04 eV at worst."], "search": "The learned potential PET-MAD relaxed 72 starts, and then 32 changes to the lowest. Some were set aside, as it bonded to a spectator (11 starts). Another learned potential relaxed the lowest again. DFT relaxed 5 of the proposed structures.", "reaction": "2 CH4(g) + H2O(g) → CH3CHOH* + 2.5 H2(g)", "its_energy_eV": {"covered": {"rev-vdW-DF2": 1.83, "r²SCAN+rVV10": 1.97, "optB88-vdW": 1.83, "RPBE": 3.34, "range": "1.51 eV, 67% of their mean size (0.14 eV without RPBE)", "signs": "agree"}, "clean": {"rev-vdW-DF2": 0.98, "r²SCAN+rVV10": 1.03, "optB88-vdW": 0.97, "RPBE": 2.14}}, "rise_from_the_clean_face_eV": {"rev-vdW-DF2": 0.85, "r²SCAN+rVV10": 0.93, "optB88-vdW": 0.86, "RPBE": 1.2, "range": "0.35 eV, 36% of their mean size (0.08 eV without RPBE)", "signs": "agree"}, "in_rev-vdW-DF2": {"bonded": "C to 2 Mo; H to 1 Mo; O to 1 Mo", "bonded_on_the_clean_face": "C to 2 Mo; H to 1 Mo; O to 1 Mo", "bonds_to_the_slab_Å": {"C5–Mo(s)": [2.31, 2.4], "H6–Mo(s)": [1.95], "O7–Mo(s)": [2.27]}, "own_bonds_Å": {"C1–H2": 1.1, "C1–H3": 1.1, "C1–H4": 1.1, "C1–C5": 1.53, "C5–H6": 1.16, "C5–O7": 1.51, "O7–H8": 0.98}, "bader_charge_e": -0.52, "bader_charges_e": {"C1": 0.02, "H2": 0.0, "H3": 0.0, "H4": 0.02, "C5": -0.0, "H6": -0.06, "O7": -1.04, "H8": 0.55}, "work_function_eV": {"the_layer_alone": 4.17, "with_it": 3.98}, "wavenumbers_cm-1": "111 143 176 206 229 288 399 461 573 704 947 975 1018 1086 1176 1339 1412 1428 1499 2303 2914 2993 3022 3464", "to_the_nearest_spectators_Å": ["H8–I(l) 2.72", "H6–I(l) 2.97", "H4–I(l) 3.09"], "structure_Å": "C1 0.00 0.00 3.25; H2 1.01 -0.08 3.67; H3 -0.65 0.52 3.97; H4 -0.39 -1.02 3.11; C5 -0.04 0.71 1.90; H6 -1.19 0.75 1.75; O7 0.18 2.19 2.11; H8 1.05 2.29 2.57; Mo(s) -1.23 0.21 -0.12; Mo(s) 1.38 0.18 0.15; Mo(s) 0.44 2.81 -0.06; I(l) 3.29 0.76 2.34; I(l) -3.69 2.26 2.30; I(l) -0.52 -3.98 2.25"}, "run_times": ["a search for a fragment's layers with the learned potential PET-MAD (74 atoms): 528 s on 16 vCPUs (AMD EPYC).", "anneals by molecular dynamics, and relaxations with a learned potential, and not DFT (70 atoms): 91 s on one shared H100.", "relaxations with a learned potential, and not DFT, 2 runs (70 to 78 atoms): 1 s each on one shared H100.", "rev-vdW-DF2 relaxation of a slab in our DFT code, 10 runs (70 to 78 atoms): 46 to 498 s each on 16 vCPUs (AMD EPYC, Intel Xeon).", "rev-vdW-DF2 single point on a slab in our DFT code, with a search for lower electronic states, 5 runs (70 to 78 atoms): 30 to 341 s each on 16 vCPUs (AMD EPYC).", "a search for a fragment's poses with the learned potential PET-MAD (72 atoms): 450 s on 16 vCPUs (AMD EPYC).", "a search for a fragment's poses among spectators with the learned potential PET-MAD (78 atoms): 266 s on 16 vCPUs (AMD EPYC).", "r²SCAN+rVV10 single point on a slab in our DFT code, with a search for lower electronic states, 2 runs (70 to 78 atoms): 316 to 631 s each on 16 vCPUs (AMD EPYC, Intel Xeon).", "optB88-vdW single point on a slab in our DFT code, with a search for lower electronic states, 2 runs (70 to 78 atoms): 58 to 159 s each on 16 vCPUs (AMD EPYC, Intel Xeon).", "RPBE single point on a slab in our DFT code, with a search for lower electronic states, 2 runs (70 to 78 atoms): 58 to 145 s each on 16 vCPUs (AMD EPYC, Intel Xeon).", "rev-vdW-DF2 force constants of an adsorbate by finite differences in our DFT code, 2 runs (78 atoms): 485 to 812 s each on 16 vCPUs (AMD EPYC, Intel Xeon)."]}